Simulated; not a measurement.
{"formula": "CaZrTeO6", "space_group": "P-31c", "property": "Seebeck coefficient against doping and temperature", "of": {"carriers": "electrons"}, "method": {"name": "Boltzmann equation at a constant relaxation time, on HSE06's bands with spin–orbit coupling, as our own script fitted them to its levels and r²SCAN's", "program": "The DFT code and BoltzTraP2 26.3.1", "known_error": "In our only tests with gaps over 1 eV in r²SCAN, on three oxides and TiCoSb, whose gaps reach 2.2 eV, it fell short of all 14 measured coefficients, typically by a third. Our checks add no k-points between the lines that a note describes, so a value can occasionally be off by several times what they show, above all where many bands cross near an edge, as in a supercell."}, "notes": ["Each mass is that of one parabolic band with as many electrons and the same conductivity or Seebeck coefficient.", "While one sign of carrier conducts, the coefficient depends on how the relaxation time changes with energy, and not on its length. The second set of values has scattering in proportion to the density of states, which in doped crystals missed measurements by more, nearly always falling short, and sometimes had the wrong sign.", "The highest power factor is sought among the dopings of 10¹⁷ to 10²¹ per cm³ that give the coefficient the carriers' own sign, and leave the Fermi level within 0.5 eV of the gap.", "Doping only moves the Fermi level in the static crystal's bands, which is crude at 10²¹ per cm³. Phonon drag and polarons are left out, and whether the crystal can be so doped or so heated isn't calculated.", "The remaining notes are on the crystal's structure and ground state.", "The crystal lies 43 meV per atom above another structure of this formula, one from our own calculations in space group Pna2_1.", "The gap in r²SCAN is typically 20 to 30% too narrow, by our tests."], "caution": "Some of these results are doubtful; see the notes after them.", "structure": {"cell": {"a": 5.378, "c": 9.818}, "sites": [["Ca", "2b", 0, 0, 0], ["Zr", "2c", "1/3", "2/3", 0.25], ["Te", "2d", "2/3", "1/3", 0.25], ["O", "12i", 0.0247, 0.3799, 0.6407]], "relaxed_in": "r²SCAN", "starting_structure": "a calculated one from the Alexandria database"}, "values": {"net_doping_per_cm3": [1e+18, 1e+19, 1e+20, 1e+21], "seebeck_coefficient_microvolt_per_K": {"300 K": [-526, -332, -167, -42], "600 K": [-637, -440, -248, -78], "900 K": [-685, -487, -291, -106]}, "seebeck_coefficient_with_scattering_by_density_of_states_microvolt_per_K": {"300 K": [-439, -244, -79, -29], "600 K": [-556, -360, -178, -51], "900 K": [-622, -425, -233, -69]}, "seebeck_coefficient_by_axis_microvolt_per_K": {"a": {"300 K": [-532, -338, -171, -43], "600 K": [-641, -443, -251, -79], "900 K": [-687, -489, -293, -106]}, "c": {"300 K": [-458, -262, -81, null], "600 K": [-540, -342, -148, null], "900 K": [-601, -403, -209, null]}}, "conductivity_over_relaxation_time_1e18_per_ohm_m_s": {"300 K": [0.032, 0.32, 2.9, 21], "600 K": [0.026, 0.25, 2.4, 19], "900 K": [0.021, 0.21, 2.1, 16]}, "conductivity_over_relaxation_time_by_axis_1e18_per_ohm_m_s": {"a": {"300 K": [0.044, 0.44, 4.1, 31], "600 K": [0.037, 0.37, 3.6, 28], "900 K": [0.031, 0.31, 3.0, 24]}, "c": {"300 K": [0.0068, 0.064, 0.4, null], "600 K": [0.0027, 0.027, 0.21, null], "900 K": [0.0015, 0.014, 0.12, null]}}, "fermi_level_above_the_conduction_band_bottom_eV": {"300 K": [-0.09, -0.03, 0.05, 0.21], "600 K": [-0.25, -0.13, 0.0, 0.2], "900 K": [-0.43, -0.25, -0.07, 0.17]}, "conductivity_mass_in_electron_masses": {"300 K": [0.88, 0.89, 0.98, 1.4], "600 K": [1.1, 1.1, 1.2, 1.5], "900 K": [1.3, 1.3, 1.4, 1.7]}, "seebeck_mass_in_electron_masses": {"300 K": [1.3, 1.3, 1.5, 1.4], "600 K": [1.5, 1.5, 1.6, 1.4], "900 K": [1.5, 1.5, 1.5, 1.3]}, "highest_power_factor_over_relaxation_time_1e10_W_per_m_K2_s": {"300 K": 8.7, "600 K": 18, "900 K": 24}, "doping_at_that_power_factor_per_cm3": {"300 K": 2e+20, "600 K": 3e+20, "900 K": 4e+20}, "seebeck_coefficient_at_that_power_factor_microvolt_per_K": {"300 K": -126, "600 K": -163, "900 K": -178}, "gap_of_these_bands_eV": 4.98}, "ground_state": {"method": "r²SCAN", "program": "dft", "energy_above_hull_meV_per_atom": 43, "magnetic_order": "none"}, "notes_on_the_results": {"notes": ["The bands are r²SCAN's, corrected by a fit to HSE06's own levels at 36 k-points. Near the edges the fit misses a point that is left out of it by about 3 meV, on average.", "The bands have a gap of 4.98 eV.", "Within 0.3 eV of their bottom, the conduction bands have minima at Γ (one valley) and at Γ (one valley, 0.07 eV higher).", "The sums count the calculated bands' states within 1.2 eV of the band edges, with BoltzTraP2's limit on the Fermi function's argument (fd._FD_XMAX) set to 60. For the second set, our script finds the mean squared velocity at each energy in bins of 0.005 meV, on up to eight randomly shifted k-meshes.", "BoltzTraP2 interpolated the bands from 150 k-points that symmetry leaves distinct, and misses further points near the edges by about 2 meV. The crystal's lattice planes lie up to 9.8 Å apart, so each k-point near a band edge was put on a line of 16 across the zone, at right angles to those planes. As a check, the sums were repeated with lines of half as many, and with a Fourier series that is smoother from one line to the next, each time with other random shifts. That changes the given tables of Seebeck coefficients and conductivities by 5% or less, with a coefficient's size taken as at least 86 μV/K and at most 500. The values along an axis are null wherever it conducts under 2% as well as the best, since the fit's errors of a few meV can exceed the bands' own dispersion along it.", "The values without an axis are for grains of all orientations side by side. It can conduct under 5% as well along c as it does at best, so the coefficient there is of little use."]}, "run_times": {"this_property": ["r²SCAN+SOC single point with band energies, 3 runs (18 atoms, 48 k-points): from 10 s (bands at 6 k-points) to 26 s (bands at 28 k-points) on 16 vCPUs, summing to 54 s.", "Gaussian-process model of a hybrid's correction to the bands, 3 runs: 1 to 3 s each on 4 vCPUs (AMD EPYC), summing to 5 s.", "HSE06+SOC single point with band energies, 2 runs (18 atoms, 18 k-points, light settings): 99 s (bands at 12 k-points) and 3.8 min (bands at 18 k-points) on 16 vCPUs.", "r²SCAN+SOC single point with band energies (18 atoms, 48 k-points, bands at 103 k-points): 82 s on 16 vCPUs (Intel Xeon).", "BoltzTraP2, band interpolation and Boltzmann transport, 3 runs (18 atoms, 18 bands): from 51 s (78 irreducible k-points) to 61 s (150 irreducible k-points) on 4 vCPUs (Intel Xeon), summing to 2.8 min.", "BoltzTraP2, band interpolation and search for valleys (18 atoms, 18 bands, 53 irreducible k-points): 4 s on 4 vCPUs (Intel Xeon).", "Together these used 2.3 vCPU-hours."]}}